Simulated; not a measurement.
{"property": "adsorption energy", "adsorbate": "aniline", "adsorbate_name": "aniline", "adsorbate_formula": "C6H7N", "surface": "bare monoclinic HfO₂(-111)", "series": ["Adsorption of ammonia and the primary amines, RNH2, on bare monoclinic HfO₂(-111), changing the group R", "Adsorption of aniline on bare oxides, changing the oxide", "Adsorption of aniline on bare HfO₂, changing its form and face", "Adsorption of aniline on monoclinic HfO₂(-111), changing how the surface is ended"], "definition": "The energy of the slab with one adsorbate, less those of the relaxed clean slab and the free adsorbate, so that a negative one means binding. It has no zero-point, thermal or spin–orbit term.", "method": "Plane-wave PAW DFT in our DFT code, with a dipole correction and Gaussian smearing of 0.01 eV, extrapolated to none. r²SCAN+rVV10 relaxed the slabs at a cutoff of 570 eV with the Γ point. rev-vdW-DF2, RPBE-D3, HSE06-D3 and ωB97M-V are self-consistent single points on those structures, at 510 eV (570 for ωB97M-V). D3 is the dftd3 library's, with zero damping for RPBE and Becke–Johnson damping for HSE06. VASP 6.6.1 repeated the main single points at 600 eV, from two starts of the spins and with a free moment. The free adsorbate is in a box, at Γ, relaxed from a conformer that the learned potential OrbMol chose. Our DFT code's cutoffs are the middle of a smooth edge, and its single points have its search for lower electronic states. The slab's runs have no spin, and that with the adsorbate was tested for a magnetic state.", "slab": "The slab was cut from the bulk crystal, with 3 trilayers, of which the lowest is held. Its back is bare and relaxed. Its cell has 72 O and 36 Hf, and one adsorbate on one side, which is 0.76 per nm².", "search": "The learned potential PET-MAD with D3 and another learned potential proposed poses from 240 starts and 64 further moves. DFT took a few steps in 10 trials, and went on to relax 4. The search was for the whole molecule, and didn't look for its reactions, whose products may lie much lower. Starts were put in contact, so a barrier may lie between the gas and a structure here.", "known_errors": "Against 25 measured energies of small molecules on bare MgO, TiO₂ and ZnO, r²SCAN+rVV10 passed our check. It missed them by 0.12 eV on average (20% of their mean), always binding too strongly, and changes between like cases by 0.08 eV (23%). The other methods' errors in the energies were 9% in rev-vdW-DF2, 17% in RPBE-D3, 24% in HSE06-D3 and 19% in ωB97M-V. In 76 adsorptions of molecules on silicon and, less often, its oxide and nitride, mostly weak ones, the mean differences from our values corrected to CCSD(T) were 8% (0.05 eV) for r²SCAN+rVV10, 10% for rev-vdW-DF2, 12% for ωB97M-V, 15% for RPBE-D3 and 17% for HSE06-D3. In 70 random cases, two searches that were at least as thorough as this one differed by over 0.05 eV in five (by up to 1.2 eV, or about 50%), and in a sixth only one of them found a minimum with the molecule whole. So a lower structure is missed in a few per cent or more. In 25 cases, 1.3 to 2 times the area moved the energy by 0.02 eV on average (1%), and 0.19 at most. In 27 cases on nine crystalline faces, a slab half as thick again moved it by 0.01 eV on average (1%) and 0.08 at most, but on rutile TiO₂(110) the thickness moved it by up to 0.3 eV (12%).", "adsorption_energy_eV": {"r²SCAN+rVV10": -1.79, "rev-vdW-DF2": -1.52, "RPBE-D3": -1.53, "HSE06-D3": -1.9, "ωB97M-V": -1.96, "r²SCAN+rVV10 in VASP": -1.82}, "agreement": "The 5 functionals agree on the sign. They span 0.44 eV, or 25% of r²SCAN+rVV10's value.", "log10_of_the_desorption_rate_per_s": {"about": "Only an estimate, which takes the binding energy for the barrier. Its prefactor of 1e16 per second is assumed, and could be off by two or three powers of ten. Each 0.1 eV of error in the energy is about another, and r²SCAN+rVV10 mostly binds too strongly, so the true rate is probably higher, and may lie outside the range. A reaction may come first.", "150 °C": {"r²SCAN+rVV10": -5, "range_over_the_functionals": [-7, -2]}, "300 °C": {"r²SCAN+rVV10": 0, "range_over_the_functionals": [-1, 3]}}, "in_r²SCAN+rVV10": {"geometry": {"about": "A bond here is a distance within 0.4 Å of the sum of two covalent radii, or 0.3 Å with H.", "binding": "Its N is bonded to 1 Hf of the surface. It donates 1 hydrogen bond.", "bonds_to_the_surface": {"adsorbate N (which had bonds to 1 C and 2 H) to surface Hf (which had bonds to 6 O)": {"ang": [2.44], "bond_index_ICOBI": [0.33]}}, "hydrogen_bonds_ang": [{"adsorbate N–H···O": 2.16}], "height_of_its_lowest_N_over_the_outermost_O_ang": 1.13, "its_most_changed_bonds_free_and_adsorbed_ang": {"C–N": [[1.39, 1.436]], "N–H": [[1.007, 1.026], [1.007, 1.016]]}, "angles_free_and_adsorbed_deg": {"at its bonded N": [[112.3, 115.4, 115.4], [108.9, 109.3, 110.9]]}, "largest_move_in_the_slab_but_for_H_ang": {"O": 0.23}, "shortest_distance_to_its_periodic_images_ang": 6.72}, "parts_of_the_energy_eV": {"straining_the_slab": 0.26, "straining_the_adsorbate": 0.11, "joining_the_two_in_those_shapes": -2.16}, "rVV10's_term_within_the_whole_eV": -0.55, "bader_charges_e": {"net_on_the_adsorbate's_atoms": 0.08, "at_its_closest_bonds_before_and_after": {"adsorbate N (which had bonds to 1 C and 2 H)": [-1.15, -1.17], "surface Hf (which had bonds to 6 O)": [2.69, 2.71]}}, "dipole_of_the_free_adsorbate_debye": 1.7, "shift_of_the_vacuum_level_on_adsorption_eV": -0.69, "other_relaxed_structures": [{"binding": "Its N is bonded to 1 Hf of the surface; 1 of its C is bonded to 1 Hf of the surface.", "closest_bonds": ["adsorbate N (which had bonds to 1 C and 2 H) to surface Hf (which had bonds to 6 O), 2.45 Å", "adsorbate C (which had bonds to 2 C and 1 H) to surface Hf (which had bonds to 6 O), 2.90 Å"], "energy_from_the_same_zero_eV": -1.74}], "structure": {"about": "In Å, from the slab's nearest atom, with z along the outward normal.", "cell_ang": [[11.87, 0.0, 0.0], [-4.945, 11.033, 0.0], [0.0, 0.0, 30.0]], "adsorbate": ["N -1.16 -2.60 1.14", "C 0.07 -3.20 1.57", "C 1.21 -2.42 1.73", "C 2.40 -3.00 2.17", "C 2.46 -4.36 2.44", "C 1.33 -5.14 2.27", "C 0.14 -4.57 1.83", "H -1.90 -2.76 1.82", "H -1.03 -1.59 1.03", "H 1.16 -1.35 1.54", "H 3.28 -2.37 2.30", "H 3.39 -4.81 2.77", "H 1.36 -6.21 2.44", "H -0.73 -5.20 1.68"], "nearest_atoms_of_the_slab": ["O 0.00 0.00 0.00", "O -2.70 -0.85 -0.51", "Hf -2.07 -2.98 -1.09", "O -0.61 -7.26 0.01", "O -0.07 -2.39 -1.36", "O -0.85 -4.73 -1.01", "O 2.98 -0.81 -0.45", "Hf 1.14 -0.74 -1.47", "O 2.98 -4.62 -0.61", "O -3.27 -4.54 -0.41", "Hf -2.13 -6.40 -0.92", "Hf -1.47 0.97 -0.92", "Hf 4.14 -2.72 -0.89", "Hf 1.07 -4.19 -1.45", "O 5.66 -3.60 0.02", "O 2.33 -8.18 -0.44"]}}, "orbital_levels_from_the_vacuum_eV": {"about": "A thin slab's edges differ from a thick crystal's, and may be those of either face. An empty level within 1.2 eV of the vacuum is left out.", "r²SCAN+rVV10": {"clean_slab_over_the_whole_zone": {"highest_filled": -6.84, "lowest_empty": -2.36}, "free_adsorbate": {"highest_filled": -5.13}, "clean_slab_on_the_mesh": {"highest_filled": -6.86, "lowest_empty": -2.3}, "with_the_adsorbate_on_the_mesh": {"highest_filled": -6.18, "lowest_empty": -1.69, "shares_of_those_on_the_adsorbate": [0.0, 0.68]}}, "HSE06": {"clean_slab_over_the_whole_zone": {"highest_filled": -7.52, "lowest_empty": -1.91}, "free_adsorbate": {"highest_filled": -5.62}, "with_the_adsorbate_on_the_mesh": {"highest_filled": -6.79, "lowest_empty": -1.31, "shares_of_those_on_the_adsorbate": [0.85, 0.74]}}}, "runs_below": "They are those on the slab with its adsorbate, and any that ran out of memory. The references' had like inputs, and are left out with their warnings. The first steps were stopped after six on purpose, which our DFT code can call a failure.", "run_times": ["relaxations with a learned potential, and not DFT (122 atoms): 43 s on one shared H100.", "search for poses with the learned potential PET-MAD-S 1.6.0 and D3 (122 atoms): 2,367 s on 16 vCPUs (AMD EPYC).", "r²SCAN+rVV10 first steps from several poses in our DFT code, 3 runs (122 atoms): 296 to 899 s each on 8 vCPUs (AMD EPYC).", "r²SCAN+rVV10 relaxation in our DFT code, 4 runs (122 atoms): 283 to 717 s each on 8 vCPUs (AMD EPYC).", "r²SCAN+rVV10 single point in our DFT code, 3 runs (122 atoms): 708 to 923 s each on 8 vCPUs (AMD EPYC, Intel Xeon).", "rev-vdW-DF2 and RPBE single points in our DFT code (122 atoms): 72 s on 8 vCPUs (AMD EPYC).", "HSE06 single point in our DFT code (122 atoms): 20 s on one H200.", "ωB97M-V single point in our DFT code (122 atoms): 40 s on one H200."]}